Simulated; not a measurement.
{"formula": "Sc2Fe3Ir", "space_group": "R-3m", "property": "magnetic moments under pressure", "method": {"name": "r²SCAN, from cells of slightly less and more volume with the shape and atoms relaxed, at 0 K", "program": "dft", "known_error": "In our tests of r²SCAN on three strongly magnetic metals, the net moment's fall with pressure was within 12% of the measured one in two of them, but three times too small in YFe₂, and in 29 crystals whose d ln m/d ln V was 1 or more, another meta-GGA found no magnetic order in half, and typically differed by a factor of two in the rest."}, "notes": ["The values leave out spin–orbit coupling.", "The remaining notes are on the crystal's structure and ground state.", "r²SCAN can give a metal moments that are too large, or that the real one lacks, and can choose the wrong order."], "values": {"log_moment_slope_with_log_volume": 0.86, "hydrostatic_bulk_modulus_GPa": 144}, "structure": {"cell": {"a": 4.999, "c": 12.701}, "sites": [["Sc", "6c", 0, 0, 0.3752], ["Fe", "9d", 0.5, 0, 0.5], ["Ir", "3a", 0, 0, 0]], "relaxed_in": "r²SCAN", "starting_structure": "a calculated one from the Alexandria database"}, "ground_state": {"method": "r²SCAN", "program": "dft", "energy_above_hull_meV_per_atom": 0, "magnetic_order": "ferrimagnetic"}, "notes_on_the_results": {"notes": ["With 2% less and more volume (steps of 0.02 in ln V), and the shape and atoms relaxed, in the same magnetic order, the pressure changes by +3.00 and −2.74 GPa, which is a bulk modulus of 144 GPa. Each 1% of volume changes a by 0.36% and c by 0.27%.", "The integral of the spin density's size, which is 1.84 μB per atom, changes by −1.74% when squeezed and by +1.69% when stretched, so d ln m/d ln V is 0.86. The net moment changes by −0.061 and +0.062 μB per formula unit."]}, "run_times": {"this_property": ["r²SCAN relaxation in a fixed cell, 5 runs (6 atoms, 1,024 k-points, spin-polarised): from 12 s (1 step) to 18 s (3 steps) on 16 vCPUs (AMD EPYC), summing to 72 s."]}}